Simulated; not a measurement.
{"formula": "Ru2ZnGa2", "space_group": "P4/mbm", "property": "plasma frequency and Fermi velocity", "method": {"name": "r²SCAN", "program": "The DFT code and BoltzTraP2 26.3.1", "known_error": "In our tests on 28 metals, its plasma frequencies missed the measured ones by 13% in the median and were mostly too high, most of all in the magnets Fe and FeSn, at 1.7 and 2.6 times the measured."}, "notes": ["BoltzTraP2 interpolated the bands from 896 irreducible k-points. The sums over the Fermi surface are at 300 K, without spin–orbit coupling. The plasma frequency is Drude's, unscreened. All electrons are taken to have one mean free path λ, which isn't calculated. Correlations that make electrons heavier are left out."], "caution": "Some of these results are doubtful; see the notes after them.", "values": {"plasma_frequency_eV": 0.52, "rms_fermi_velocity_1e5_m_per_s": 1.25, "resistivity_times_mean_free_path_1e-16_ohm_m2": 255, "lowest_plasma_frequency_eV": 0.49, "highest_plasma_frequency_eV": 0.57, "resistivity_times_mean_free_path_along_best_axis_1e-16_ohm_m2": 214, "resistivity_times_mean_free_path_along_worst_axis_1e-16_ohm_m2": 282}, "structure": {"cell": {"a": 6.688, "c": 3.25}, "sites": [["Ru", "4g", 0.1514, 0.6514, 0], ["Zn", "2a", 0, 0, 0], ["Ga", "4h", 0.3523, 0.8523, 0.5]], "relaxed_in": "r²SCAN", "starting_structure": "a calculated one from the Alexandria database"}, "ground_state": {"method": "r²SCAN", "program": "dft", "energy_above_hull_meV_per_atom": 46, "magnetic_order": "none"}, "notes_on_the_results": {"notes": ["The plasma frequency is 0.49 eV in the ab plane and 0.57 along c, with a root mean square of 0.52. On their own k-mesh, these sums have 0.096 states per eV and atom at the Fermi level.", "The resistivity times λ is 282 × 10⁻¹⁶ Ω m² in the ab plane and 214 along c, with a harmonic mean of 255.", "In this method it has few carriers, whose number rests on a slight overlap of the bands, so these figures are only rough.", "The remaining notes are on the crystal's structure and ground state.", "The ground state's bands, in r²SCAN, touch or overlap only slightly, and that functional can close a real gap."]}, "run_times": {"this_property": ["r²SCAN single point with band energies (10 atoms, 300 k-points, bands at 64 k-points): 15 s on 4 vCPUs (AMD EPYC).", "r²SCAN single point with band energies, 6 runs (10 atoms, 300 k-points): from 9 s (bands at 150 k-points) to 16 s (bands at 896 k-points) on 16 vCPUs (AMD EPYC), summing to 75 s.", "BoltzTraP2, band interpolation and Boltzmann transport, 4 runs (10 atoms): from 4 s (5 bands, 64 irreducible k-points) to 8 s (6 bands, 896 irreducible k-points) on 4 vCPUs (AMD EPYC), summing to 21 s.", "Together these used 22 vCPU-minutes."]}}